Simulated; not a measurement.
{"formula": "CaNb2O6", "space_group": "Pbcn", "property": "the electronic and static permittivities, Born charges and optical vibrations at Γ", "method": {"name": "the dielectric response, starting from the crystal as relaxed in revPBE", "program": "our DFT code", "run_in": "revPBE", "as_run": ["Our DFT code calculated the response to a field and the vibrations at Γ by perturbation theory in revPBE, for the relaxed crystal."], "by_quantity": ["birefringence: revPBE, of the electrons alone, at long wavelengths; in size", "refractive index: revPBE, of the electrons alone, at long wavelengths"], "in_general": "Perturbation theory gives the electronic permittivity and, except in most magnets, the Born charges. Where it can't take the ground state's functional, another stands in. Harmonic vibrations give the ions' part. Against measurements, r²SCAN's electronic permittivity was typically 5% off (HSE06's 2%), at worst 31% high or 66% low, and the top frequency 3%. Across 120 crystals, r²SCAN's static permittivity was typically 4% off below 20, and 21% above. Our DFT code gives the electrons' response and force constants. A repeat uses VASP. Our own scripts take slopes where runs give only forces or Berry phases, impose symmetry and sum rules, find the modes, and apply Gonze and Lee's formulas."}, "notes": ["Our DFT code calculated the response to a field and the vibrations at Γ by perturbation theory in revPBE, for the relaxed crystal."], "values": {"electronic_permittivity": 4.55, "static_permittivity": 23.1, "refractive_index": 2.134, "birefringence": 0.158, "lowest_optical_vibration_at_Γ_in_cm⁻¹": 48, "highest_vibration_at_Γ_without_the_longitudinal_shift_in_cm⁻¹": 866, "highest_vibration_at_Γ_with_the_longitudinal_shift_in_cm⁻¹": 866}, "structure": {"cell": {"a": 15.184, "b": 6.02, "c": 5.269}, "sites": [["Ca", "4c", 0, 0.2123, 0.25], ["Nb", "8d", 0.1657, 0.3168, 0.714], ["O", "8d", 0.0877, 0.1127, 0.6064], ["O", "8d", 0.1036, 0.425, 1.0114], ["O", "8d", 0.2448, 0.3534, 0.3921]], "relaxed_in": "revPBE", "starting_structure": "a measured one from the Crystallography Open Database"}, "notes_on_the_results": {"notes": ["Electronic permittivity ε∞, with the ions held: 4.32 along a, 4.34 along b and 5.00 along c, with a mean of 4.55. Well below the gap and above the vibrations, the mean gives a refractive index of 2.134, and the birefringence is 0.158.", "Born charges in e, as means over directions: Ca +3.01 (principal values +2.56, +2.58 and +3.88), Nb +5.59 (principal values +4.30, +5.69 and +6.78), O1 −2.08 (principal values −3.77, −1.42 and −1.05), O2 −2.54 (principal values −4.26, −2.15 and −1.21), O3 −2.48 (principal values −4.64, −2.07 and −0.73).", "Static permittivity, with the ions free and the cell held: 20.0 along a, 20.2 along b and 29.1 along c, with a mean of 23.1. Of the 18.5 that the ions add to the mean, 4.59 comes from the vibration at 212 cm⁻¹ (kinetic energy 52% O, 36% Ca and 12% Nb), 2.32 from that at 209 cm⁻¹ (50% O and 48% Nb) and 1.98 from that at 123 cm⁻¹ (55% O and 41% Ca). The lowest vibration that adds 0.1 or more is at 104 cm⁻¹ (41% Nb, 35% O and 24% Ca), and adds 0.46. The polar vibrations' mean frequency, weighted by what each adds and taken over inverse squares, is 192 cm⁻¹.", "Optical vibrations at Γ, without the longitudinal shift, run from 48 to 866 cm⁻¹, and number 105. The lowest one's kinetic energy is 65% Nb and 34% O, and the highest one's 85% O and 15% Nb. With the field that a long polar wave brings, the polar vibrations reach 865 cm⁻¹ at most, so the highest frequency is still the 866 of one that isn't polar."]}, "run_times": {"this_calculation": ["Our DFT code, revPBE DFPT Γ-point phonons, permittivity and Born charges with their ground state (36 atoms, 24 k-points, 96-point k-mesh for the field's response in a reduced basis): 8.8 min on 16 vCPUs (AMD EPYC)."]}}